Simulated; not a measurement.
{"material": "amorphous Sr₀.₇Si₀.₃O₁.₃ on GaN", "family": "amorphous insulators on GaN and silicon carbide", "design": {"channel": "GaN", "host": "Sr", "guest": "Si", "share": 0.3, "nitrogen": 0}, "what": "one cell of amorphous Sr₀.₇Si₀.₃O₁.₃", "formula": "Sr32O60Si14", "method": "Quenched from the melt with the learned potential PET-MAD, which also gave the vibrations, and relaxed with its cell in r²SCAN (our DFT code). The gap with vibrations is from one snapshot, so its difference from the gap at rest is noisy. A gap is at Γ. It passes over one filled level for every 20 anions, and up to as many empty ones that are spread over fewer than ten atoms. Our DFT code is version 0.2.0, and VASP is version 6.6.1, in our patched build r10. PET-MAD gives forces in two ways, as the gradient of its energy and by a quicker direct prediction, which needn't agree with it. This cell was quenched with the gradient, and the glasses in the method's own check against measurements with the direct forces. The optical permittivity is from r²SCAN in VASP.", "check_against_measurements": {"summary": "Barriers for holes were compared with 18 photoemission values from three groups, mostly of simple oxides on GaN. A change of insulator within one group's values was 0.63 eV off, against 1.03 eV for predicting no change, but among the metal oxides alone it was hardly better than predicting no change. Barriers for electrons failed the same check (1.6 eV off, no better than no change), and oxynitrides, the interface's own dipole and the other properties are unchecked.", "properties": {"barrier for holes": {"bar": "missed, with an error in a change of 0.63 eV, where 0.5 was allowed and predicting no change gives 1.03", "least_change_taken_as_resolved": "0.65 eV"}}, "failed": {"barrier for electrons": "an error in a change of 1.63 eV, against a bar of 0.50 and 1.60 for predicting no change"}}, "known_limit": "Against 12 measured cases on GaN and SiC, ten of this method's conduction edges were within about 0.8 eV, as often high as low. MgO's was about 3 eV too low, and that of an oxide of Al and Ti 1.5 eV too high. So a change in the barrier for electrons between insulators was no better than predicting none.", "caveats": ["By our own rule, a cell is partly crystallised if its cations' strongest Bragg peak is over half a perfect crystal's. Glassy ones have 0.15 to 0.4 of it, and some lie between.", "The hybrid's gaps of these glasses can miss those of real films by about 2 eV either way. Silica's is 9.9 eV against a measured 8.9 (Afanas'ev and Stesmans, 2000), and MgO's barriers on GaN are 2.3 eV for holes and 0.1 for electrons, against a measured 1.2 and 2.8 (Supardan and colleagues, 2019)."], "quench_ps": 13.8, "partly_crystallised": false, "density_g_cm3": 3.947, "optical_permittivity_zz": 2.849, "gap_ev": {"r2scan": 3.702, "hse06": 4.679, "dielectric_dependent_pbe0": 6.308, "dielectric_dependent_pbe0_with_vibrations": 6.017}, "cations": {"Si": {"anions_around": 4.0, "median_bond_angstrom": 1.638}, "Sr": {"anions_around": 6.156, "median_bond_angstrom": 2.567}}, "largest_force_left_ev_angstrom": 0.235, "structure_from_learned_potential": {"lattice_angstrom": [[12.172, 0.0, 0.0], [0.0, 12.172, 0.0], [0.0, 0.0, 12.172]], "sites_fractional": [["O", 0.6463, 0.6722, 0.0259], ["Sr", 0.6411, 0.0895, 0.2757], ["O", 0.3379, 0.4473, 0.2747], ["Sr", 0.0522, 0.075, 0.0003], ["O", 0.2268, 0.1679, 0.4103], ["O", 0.1321, 0.0894, 0.1728], ["Si", 0.5617, 0.5186, 0.4817], ["Sr", 0.7992, 0.0587, 0.7582], ["Sr", 0.3346, 0.0055, 0.4609], ["Si", 0.7937, 0.087, 0.0191], ["Si", 0.2264, 0.6952, 0.8034], ["Si", 0.3551, 0.8747, 0.6837], ["Sr", 0.0034, 0.9912, 0.3048], ["O", 0.2772, 0.3505, 0.7198], ["O", 0.2474, 0.4782, 0.55], ["O", 0.2805, 0.5795, 0.8353], ["Sr", 0.8618, 0.5709, 0.0375], ["O", 0.6708, 0.5248, 0.562], ["O", 0.4558, 0.4632, 0.0849], ["Sr", 0.8722, 0.3154, 0.9291], ["O", 0.2145, 0.6963, 0.3758], ["O", 0.5054, 0.4009, 0.508], ["Sr", 0.4004, 0.5198, 0.6799], ["Si", 0.1165, 0.2349, 0.4395], ["O", 0.0769, 0.4374, 0.6918], ["O", 0.8816, 0.1668, 0.0808], ["O", 0.9514, 0.9369, 0.6814], ["Sr", 0.598, 0.0231, 0.5587], ["O", 0.2368, 0.4154, 0.0838], ["Sr", 0.2313, 0.2504, 0.2078], ["Sr", 0.9373, 0.557, 0.7484], ["Sr", 0.6648, 0.4631, 0.8141], ["O", 0.5039, 0.1473, 0.435], ["Sr", 0.1759, 0.5063, 0.3705], ["O", 0.8677, 0.9915, 0.9545], ["O", 0.1488, 0.8374, 0.2126], ["O", 0.1534, 0.9035, 0.4197], ["O", 0.8345, 0.1274, 0.3458], ["Si", 0.321, 0.893, 0.925], ["Sr", 0.8034, 0.5528, 0.404], ["Sr", 0.2583, 0.1277, 0.791], ["O", 0.9894, 0.4797, 0.9305], ["Sr", 0.4373, 0.6559, 0.9856], ["Sr", 0.7814, 0.8379, 0.0931], ["O", 0.4128, 0.877, 0.018], ["Sr", 0.1277, 0.7056, 0.075], ["O", 0.6695, 0.9344, 0.3971], ["Si", 0.2103, 0.822, 0.3295], ["O", 0.254, 0.9528, 0.6482], ["O", 0.5398, 0.318, 0.7434], ["Si", 0.5068, 0.1883, 0.7615], ["O", 0.8394, 0.8639, 0.2733], ["O", 0.7402, 0.8957, 0.6493], ["Sr", 0.4932, 0.3101, 0.31], ["O", 0.8249, 0.3708, 0.7376], ["O", 0.6122, 0.1078, 0.7393], ["O", 0.8781, 0.8931, 0.4776], ["O", 0.2554, 0.7735, 0.9141], ["O", 0.9475, 0.749, 0.0276], ["O", 0.1475, 0.2855, 0.5631], ["Si", 0.3354, 0.4828, 0.1429], ["O", 0.0988, 0.7069, 0.7768], ["O", 0.5658, 0.6541, 0.8202], ["O", 0.3917, 0.9107, 0.8102], ["O", 0.7278, 0.1569, 0.9266], ["O", 0.4802, 0.6189, 0.5184], ["Sr", 0.6907, 0.3167, 0.593], ["Sr", 0.6306, 0.7315, 0.6083], ["Sr", 0.558, 0.2664, 0.0326], ["Sr", 0.5682, 0.9916, 0.9187], ["O", 0.5905, 0.5292, 0.3516], ["O", 0.4551, 0.1638, 0.8833], ["Si", 0.1866, 0.3966, 0.6341], ["Sr", 0.1624, 0.4058, 0.8955], ["O", 0.6983, 0.0247, 0.091], ["Si", 0.8672, 0.1883, 0.4577], ["O", 0.2349, 0.9896, 0.9463], ["Si", 0.8633, 0.8637, 0.6089], ["O", 0.8374, 0.5039, 0.2226], ["O", 0.4565, 0.8759, 0.6008], ["O", 0.6538, 0.2906, 0.2107], ["Si", 0.6694, 0.7028, 0.895], ["Sr", 0.3103, 0.9975, 0.1562], ["O", 0.4153, 0.143, 0.6726], ["Sr", 0.9115, 0.8122, 0.8487], ["O", 0.691, 0.8341, 0.8896], ["O", 0.8977, 0.7366, 0.635], ["Sr", 0.8509, 0.3037, 0.2344], ["O", 0.0713, 0.2126, 0.8509], ["O", 0.7377, 0.7332, 0.4295], ["O", 0.0921, 0.3273, 0.349], ["O", 0.3401, 0.8634, 0.3161], ["Sr", 0.9773, 0.2602, 0.6777], ["O", 0.4161, 0.1706, 0.1773], ["O", 0.0053, 0.1632, 0.4698], ["O", 0.314, 0.617, 0.1414], ["Sr", 0.6468, 0.4943, 0.1571], ["Sr", 0.4154, 0.6724, 0.3332], ["Si", 0.7755, 0.8544, 0.3892], ["O", 0.8444, 0.3205, 0.4485], ["O", 0.8132, 0.1503, 0.5745], ["O", 0.3006, 0.7481, 0.7003], ["Sr", 0.1031, 0.8241, 0.595], ["O", 0.7803, 0.6397, 0.851], ["O", 0.7131, 0.4144, 0.9892], ["Sr", 0.3735, 0.2649, 0.5369]]}, "structure_after_r2scan": {"lattice_angstrom": [[11.432, 0.37, 0.005], [0.37, 12.188, 0.483], [0.005, 0.483, 12.582]], "sites_fractional": [["O", 0.677, 0.6572, 0.0322], ["Sr", 0.6473, 0.0816, 0.2606], ["O", 0.3491, 0.414, 0.26], ["Sr", 0.073, 0.0448, 0.0676], ["O", 0.2183, 0.1471, 0.3997], ["O", 0.2159, 0.1869, 0.037], ["Si", 0.5514, 0.5067, 0.5131], ["Sr", 0.8763, 0.0603, 0.769], ["Sr", 0.3946, 0.9927, 0.3919], ["Si", 0.8026, 0.071, 0.0174], ["Si", 0.2523, 0.6945, 0.8003], ["Si", 0.3492, 0.9092, 0.6822], ["Sr", 0.9644, 0.9792, 0.3595], ["O", 0.1306, 0.447, 0.6539], ["O", 0.2414, 0.518, 0.4771], ["O", 0.3242, 0.5781, 0.8164], ["Sr", 0.9054, 0.542, 0.0366], ["O", 0.6651, 0.5141, 0.5907], ["O", 0.4179, 0.4316, 0.0513], ["Sr", 0.9067, 0.2931, 0.9195], ["O", 0.1587, 0.6973, 0.2856], ["O", 0.4966, 0.3863, 0.5456], ["Sr", 0.3486, 0.4701, 0.6627], ["Si", 0.1102, 0.2347, 0.4141], ["O", 0.0091, 0.4946, 0.4719], ["O", 0.8752, 0.1495, 0.0925], ["O", 0.954, 0.9082, 0.6766], ["Sr", 0.6295, 0.0324, 0.5641], ["O", 0.2051, 0.5087, 0.1096], ["Sr", 0.2654, 0.2421, 0.2147], ["Sr", 0.9712, 0.5463, 0.7497], ["Sr", 0.6861, 0.482, 0.8214], ["O", 0.4963, 0.1472, 0.4604], ["Sr", 0.0732, 0.5149, 0.2835], ["O", 0.9006, 0.9765, 0.98], ["O", 0.1168, 0.911, 0.2161], ["O", 0.1202, 0.8563, 0.4229], ["O", 0.8109, 0.1319, 0.3741], ["Si", 0.3386, 0.8759, 0.9232], ["Sr", 0.8041, 0.538, 0.4336], ["Sr", 0.2261, 0.1188, 0.8358], ["O", 0.0301, 0.4422, 0.9182], ["Sr", 0.4658, 0.6354, 0.9758], ["Sr", 0.7982, 0.8207, 0.1115], ["O", 0.4506, 0.862, 0.9985], ["Sr", 0.1717, 0.7266, 0.0966], ["O", 0.6148, 0.9307, 0.4036], ["Si", 0.18, 0.8253, 0.3111], ["O", 0.2549, 0.0091, 0.6527], ["O", 0.5484, 0.3368, 0.8126], ["Si", 0.4762, 0.2273, 0.8004], ["O", 0.8037, 0.8785, 0.2935], ["O", 0.7246, 0.8815, 0.6849], ["Sr", 0.5163, 0.3156, 0.3592], ["O", 0.8431, 0.3774, 0.7434], ["O", 0.5418, 0.1482, 0.7152], ["O", 0.8256, 0.8941, 0.4978], ["O", 0.2855, 0.7544, 0.9108], ["O", 0.9765, 0.7239, 0.0507], ["O", 0.1555, 0.3174, 0.5033], ["Si", 0.3436, 0.4888, 0.1476], ["O", 0.1139, 0.6942, 0.7856], ["O", 0.6002, 0.6794, 0.8302], ["O", 0.3873, 0.927, 0.8084], ["O", 0.7508, 0.1404, 0.9095], ["O", 0.4584, 0.6061, 0.5421], ["Sr", 0.6784, 0.3078, 0.6412], ["Sr", 0.5993, 0.7268, 0.6196], ["Sr", 0.5938, 0.2817, 0.025], ["Sr", 0.5961, 0.9804, 0.8683], ["O", 0.5821, 0.5105, 0.3853], ["O", 0.4642, 0.1516, 0.9137], ["Si", 0.1333, 0.4553, 0.5243], ["Sr", 0.2267, 0.3947, 0.9448], ["O", 0.6911, 0.0179, 0.079], ["Si", 0.8488, 0.1962, 0.4743], ["O", 0.2314, 0.9514, 0.9654], ["Si", 0.8461, 0.8458, 0.6265], ["O", 0.8591, 0.4982, 0.2337], ["O", 0.4603, 0.9027, 0.6062], ["O", 0.6468, 0.2968, 0.2123], ["Si", 0.7077, 0.7047, 0.909], ["Sr", 0.3918, 0.046, 0.0723], ["O", 0.3429, 0.2684, 0.7562], ["Sr", 0.949, 0.801, 0.874], ["O", 0.7371, 0.8314, 0.9159], ["O", 0.892, 0.7176, 0.6328], ["Sr", 0.8536, 0.2951, 0.2337], ["O", 0.0289, 0.1688, 0.806], ["O", 0.7096, 0.7248, 0.44], ["O", 0.0702, 0.2995, 0.3022], ["O", 0.321, 0.8331, 0.3147], ["Sr", 0.9956, 0.289, 0.6509], ["O", 0.4353, 0.1145, 0.2289], ["O", 0.9975, 0.1769, 0.4746], ["O", 0.3989, 0.6076, 0.1598], ["Sr", 0.6507, 0.5032, 0.1768], ["Sr", 0.3687, 0.6303, 0.3572], ["Si", 0.7332, 0.8495, 0.4035], ["O", 0.8082, 0.3246, 0.4623], ["O", 0.8106, 0.1474, 0.5927], ["O", 0.2954, 0.7829, 0.7011], ["Sr", 0.1005, 0.7888, 0.5976], ["O", 0.8248, 0.6358, 0.8678], ["O", 0.7415, 0.4111, 0.0012], ["Sr", 0.346, 0.1891, 0.5728]]}, "run_times": ["r²SCAN and HSE06 on the channel's crystal in our DFT code (4 atoms): 11 s on 16 vCPUs (Intel Xeon).", "melt and quench of the insulator on the channel with PET-MAD, 10 runs (292 atoms): 533 to 1,577 s each on 16 vCPUs (AMD EPYC, Intel Xeon).", "r²SCAN relaxation of the stack in our DFT code, 10 runs (382 atoms): 424 to 1,508 s each on 16 vCPUs (AMD EPYC, Intel Xeon).", "melt, quench and vibrations of the glass with PET-MAD, on its energy's gradient, 6 runs (106 atoms): 2,519 to 3,505 s each on 4 vCPUs (AMD EPYC).", "r²SCAN relaxation of the glass in our DFT code, 6 runs (106 atoms): 272 to 932 s each on 16 vCPUs (AMD EPYC, Intel Xeon).", "levels of the glass in our DFT code, once with HSE06 and twice with dielectric-dependent PBE0, 6 runs (106 atoms): 210 to 1,200 s each on 16 vCPUs (AMD EPYC, Intel Xeon)."]}